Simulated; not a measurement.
{"material": "amorphous Ta₀.₇Hf₀.₃O₂.₃₅ on monolayer MoS₂", "family": "amorphous insulators on monolayer channels", "design": {"channel": "MoS2", "host": "Ta", "guest": "Hf", "share": 0.3, "nitrogen": 0}, "what": "one periodic stack of amorphous Ta₀.₇Hf₀.₃O₂.₃₅ and monolayer MoS₂, with two interfaces", "formula": "Hf10Mo12Ta24H8O84S24", "method": "A stack is periodic, with one perfect trigonal prismatic sheet of 12 formula units between the two faces of a film of the insulator. The film was melted and quenched alone by the learned potential PET-MAD, with every mass set to 25 u, and four hydrogens on each face, which extra anions balance (two H₂O in an oxide). Restraints kept it within 21 Å, the anions apart, and each hydrogen on an anion near its face. That potential, with D3's dispersion, laid the sheet on the film and set the stack's height. Then r²SCAN+rVV10 relaxed its atoms for up to about eight steps at Γ, and r²SCAN at one other k-point lined up the sheet and the film's middle by the potentials at their atoms. The insulator's edges are medians over 6 cells of the glass alone, which PET-MAD quenched and r²SCAN relaxed. They are from PBE0 with 1/ε∞ of exact exchange, in one snapshot of PET-MAD's zero-point and 300 K vibrations. The sheet is cut from the 2H crystal, as r²SCAN+rVV10 relaxes that. Its edges are the free sheet's in HSE06, each moved as spin–orbit coupling moves r²SCAN's. The code is our DFT code, but for the crystal, the spin–orbit shifts and the glass's ε∞, which are VASP's.", "check_against_measurements": {"summary": "This method failed its check, against 20 barriers for holes by photoemission on MoS₂ and WS₂ of one or more layers. A change of insulator was 1.31 eV off (root mean square), where 0.5 was allowed and predicting no change gives 1.28. The values were 1.0 eV off, and the worst, one each of TiO₂ and ZnO, 2.5 eV. Three changes of channel on silica were 0.95 eV off, against 0.57. Six conduction edges by internal photoemission were from 0.4 eV too low to 1.4 eV too high. These figures are from before hydrogen was tethered to the anions in the melt. The channel's gap, which the barrier for electrons subtracts, is unchecked, as are the density, the permittivity and the bonds.", "properties": {}}, "caveats": ["The barriers rest on the dipoles of the film's faces, which the potential and the assumed amount of hydrogen set, and the standard errors leave that out. The potential feels no long-range field, and nothing keeps a film unpolarised. So a stack's barriers are for the film's middle, between faces whose own can differ by 2 eV. An insulator that is grown on a sheet may meet it quite differently, and its screening of the sheet's gap isn't included.", "A stack has a gap if r²SCAN gives it over 0.3 eV at its one k-point. The others are averaged in, and the mean is unsound if they are the majority.", "By our own rule, a cell is partly crystallised if its cations' strongest Bragg peak is over half a perfect crystal's. Glassy ones have 0.15 to 0.4 of it, and some lie between.", "The hybrid's gaps of these glasses can miss those of real films by about 2 eV either way. Silica's is 9.9 eV against a measured 8.9 (Afanas'ev and Stesmans, 2000).", "The quick quench leaves defects in some films, such as molecules of water, or silicon with under four anions."], "this_stack": {"electron_barrier_ev": 1.885, "hole_barrier_ev": 1.773, "r2scan_gap_at_one_k_point_ev": 2.131}, "mean_of_all_stacks": {"electron_barrier_ev": 1.596, "hole_barrier_ev": 2.063, "percent_with_a_gap": 100.0}, "partly_crystallised": false, "strongest_bragg_peak_of_the_cations": 0.235, "closest_pair_across_without_hydrogen": {"atoms": "S–O", "angstrom": 3.07}, "hydrogens_on_no_anion": 0, "quench_ps": 13.8, "structure_from_learned_potential": {"lattice_angstrom": [[11.0, 0.0, 0.0], [-5.5, 9.526, 0.0], [0.0, 0.0, 26.391]], "sites_fractional": [["Mo", 0.143, 0.6548, 0.0617], ["S", 0.8093, 0.322, 0.0024], ["S", 0.8107, 0.3225, 0.12], ["Mo", 0.3093, 0.9876, 0.0628], ["S", 0.9767, 0.6552, 0.0027], ["S", 0.9763, 0.6547, 0.1205], ["Mo", 0.1433, 0.155, 0.0619], ["S", 0.8101, 0.8212, 0.0025], ["S", 0.8096, 0.8216, 0.1198], ["Mo", 0.3103, 0.4885, 0.062], ["S", 0.9777, 0.1546, 0.0023], ["S", 0.976, 0.1559, 0.12], ["Mo", 0.477, 0.8215, 0.0617], ["S", 0.1447, 0.4892, 0.0027], ["S", 0.1412, 0.4869, 0.1199], ["Mo", 0.4766, 0.3221, 0.0625], ["S", 0.1443, 0.9886, 0.0033], ["S", 0.1423, 0.9883, 0.1211], ["Mo", 0.6433, 0.6547, 0.0614], ["S", 0.3105, 0.3217, 0.0033], ["S", 0.3093, 0.3223, 0.1213], ["Mo", 0.8105, 0.9884, 0.0611], ["S", 0.4769, 0.655, 0.0029], ["S", 0.4774, 0.6556, 0.1207], ["Mo", 0.6431, 0.1557, 0.0615], ["S", 0.3102, 0.8226, 0.0033], ["S", 0.31, 0.8202, 0.121], ["Mo", 0.8096, 0.4886, 0.0614], ["S", 0.4736, 0.154, 0.0044], ["S", 0.4773, 0.1555, 0.1214], ["Mo", 0.9766, 0.8215, 0.0616], ["S", 0.6424, 0.4875, 0.003], ["S", 0.6443, 0.4898, 0.1207], ["Mo", 0.9763, 0.3213, 0.0608], ["S", 0.6431, 0.9887, 0.0026], ["S", 0.6444, 0.9902, 0.1197], ["Ta", 0.3727, 0.0236, 0.5021], ["O", 0.5244, 0.0458, 0.444], ["O", 0.3606, 0.1912, 0.8366], ["O", 0.7681, 0.3477, 0.7161], ["O", 0.7627, 0.2144, 0.8247], ["Hf", 0.8505, 0.0615, 0.6835], ["O", 0.9435, 0.9741, 0.228], ["O", 0.7942, 0.5246, 0.4278], ["Ta", 0.9625, 0.6838, 0.4418], ["Ta", 0.1506, 0.3373, 0.5143], ["O", 0.5063, 0.0086, 0.5664], ["O", 0.4273, 0.4315, 0.3822], ["Ta", 0.7037, 0.8788, 0.3595], ["Ta", 0.8175, 0.86, 0.5205], ["O", 0.7505, 0.9937, 0.419], ["O", 0.218, 0.2557, 0.6561], ["O", 0.4353, 0.455, 0.2715], ["O", 0.1742, 0.1699, 0.3616], ["O", 0.2291, 0.7737, 0.5942], ["Ta", 0.1721, 0.1357, 0.809], ["O", 0.7729, 0.0089, 0.5168], ["O", 0.9784, 0.7105, 0.7433], ["Ta", 0.6341, 0.2867, 0.6643], ["Ta", 0.5057, 0.638, 0.5553], ["O", 0.4993, 0.7647, 0.7739], ["O", 0.7045, 0.6514, 0.7758], ["O", 0.6806, 0.8826, 0.2235], ["O", 0.311, 0.6005, 0.4208], ["O", 0.448, 0.7309, 0.5976], ["O", 0.294, 0.2773, 0.5523], ["Hf", 0.1784, 0.6486, 0.529], ["O", 0.5322, 0.4846, 0.5085], ["O", 0.2642, 0.017, 0.5598], ["O", 0.0357, 0.193, 0.814], ["Hf", 0.6873, 0.6004, 0.6394], ["O", 0.11, 0.6101, 0.6843], ["O", 0.6261, 0.1966, 0.3414], ["O", 0.3827, 0.6169, 0.3237], ["O", 0.3107, 0.536, 0.6844], ["O", 0.0725, 0.448, 0.5002], ["O", 0.7404, 0.2337, 0.621], ["O", 0.8686, 0.7917, 0.465], ["Ta", 0.0133, 0.8794, 0.6994], ["O", 0.1379, 0.4711, 0.7679], ["O", 0.9865, 0.9539, 0.5522], ["O", 0.9938, 0.2505, 0.7061], ["O", 0.3778, 0.8408, 0.6742], ["O", 0.2706, 0.2991, 0.762], ["Ta", 0.8277, 0.1657, 0.457], ["O", 0.5916, 0.7404, 0.4936], ["Hf", 0.4681, 0.9177, 0.7427], ["O", 0.2536, 0.5542, 0.2207], ["O", 0.9373, 0.5057, 0.7963], ["O", 0.1227, 0.0001, 0.7598], ["Hf", 0.1456, 0.11, 0.597], ["O", 0.677, 0.7419, 0.3031], ["Ta", 0.5391, 0.2113, 0.835], ["O", 0.1384, 0.2635, 0.2589], ["O", 0.0488, 0.2171, 0.5671], ["O", 0.8776, 0.0023, 0.3306], ["O", 0.5144, 0.221, 0.5169], ["Ta", 0.6901, 0.3614, 0.3834], ["Ta", 0.3175, 0.2289, 0.4082], ["O", 0.6293, 0.4559, 0.6957], ["O", 0.6061, 0.6934, 0.3934], ["O", 0.0416, 0.8339, 0.3885], ["O", 0.4447, 0.2068, 0.6203], ["O", 0.1214, 0.4523, 0.3267], ["O", 0.6774, 0.9786, 0.7278], ["Ta", 0.5432, 0.5593, 0.3263], ["O", 0.5002, 0.0564, 0.7965], ["O", 0.6741, 0.4276, 0.6017], ["O", 0.2787, 0.3326, 0.4569], ["Hf", 0.9772, 0.3409, 0.818], ["O", 0.1363, 0.9607, 0.2858], ["O", 0.3281, 0.8384, 0.3713], ["O", 0.3317, 0.5458, 0.5159], ["O", 0.4866, 0.5011, 0.6046], ["O", 0.2754, 0.0757, 0.4554], ["O", 0.5776, 0.9314, 0.3386], ["O", 0.2642, 0.7898, 0.7718], ["O", 0.6135, 0.7059, 0.6814], ["O", 0.7749, 0.2308, 0.5153], ["O", 0.0171, 0.6723, 0.5071], ["O", 0.1699, 0.5193, 0.5898], ["Ta", 0.4943, 0.0271, 0.3754], ["O", 0.8854, 0.7274, 0.6584], ["Ta", 0.2546, 0.4601, 0.2734], ["Ta", 0.7022, 0.0981, 0.5702], ["O", 0.1007, 0.0317, 0.871], ["O", 0.8627, 0.9128, 0.7316], ["Ta", 0.2189, 0.6194, 0.3637], ["O", 0.0112, 0.207, 0.4638], ["O", 0.1396, 0.7066, 0.3115], ["O", 0.814, 0.2912, 0.4123], ["O", 0.7515, 0.0024, 0.6172], ["O", 0.9887, 0.0119, 0.6534], ["O", 0.3086, 0.8312, 0.4935], ["O", 0.6664, 0.4788, 0.3355], ["O", 0.5104, 0.0992, 0.6892], ["Ta", 0.1057, 0.6281, 0.7539], ["Hf", 0.4551, 0.5607, 0.4465], ["Hf", 0.0605, 0.0899, 0.2964], ["O", 0.522, 0.2837, 0.4156], ["O", 0.7158, 0.7257, 0.5733], ["Ta", 0.4943, 0.3431, 0.5602], ["Ta", 0.6595, 0.7756, 0.7452], ["O", 0.345, 0.0663, 0.3585], ["O", 0.1818, 0.9593, 0.6593], ["Hf", 0.7747, 0.5149, 0.7574], ["Ta", 0.2689, 0.6499, 0.6398], ["Ta", 0.1957, 0.351, 0.7086], ["O", 0.0337, 0.4085, 0.8847], ["O", 0.0762, 0.6187, 0.4093], ["O", 0.5853, 0.2057, 0.9033], ["O", 0.642, 0.3887, 0.809], ["Hf", 0.3575, 0.9813, 0.627], ["Ta", 0.1765, 0.8747, 0.3393], ["H", 0.9634, 0.9027, 0.2165], ["H", 0.6143, 0.8336, 0.1968], ["H", 0.8404, 0.9394, 0.2216], ["H", 0.6585, 0.8146, 0.251], ["H", 0.0886, 0.4369, 0.915], ["H", 0.7248, 0.1279, 0.8059], ["H", 0.6728, 0.215, 0.9145], ["H", 0.0202, 0.0206, 0.8891]]}, "structure_after_r2scan": {"lattice_angstrom": [[11.0, 0.0, 0.0], [-5.5, 9.526, 0.0], [0.0, 0.0, 26.391]], "sites_fractional": [["Mo", 0.0816, 0.5664, 0.0633], ["S", 0.7483, 0.2335, 0.0035], ["S", 0.7486, 0.2329, 0.1216], ["Mo", 0.2481, 0.899, 0.0631], ["S", 0.9153, 0.5665, 0.0038], ["S", 0.9144, 0.5662, 0.1223], ["Mo", 0.0817, 0.0666, 0.0627], ["S", 0.7486, 0.7326, 0.0034], ["S", 0.7481, 0.734, 0.1218], ["Mo", 0.2489, 0.3996, 0.0633], ["S", 0.9159, 0.0664, 0.0027], ["S", 0.9146, 0.0671, 0.121], ["Mo", 0.4133, 0.7314, 0.0626], ["S", 0.0834, 0.4008, 0.0042], ["S", 0.0808, 0.3985, 0.1222], ["Mo", 0.4147, 0.2328, 0.063], ["S", 0.0819, 0.8995, 0.0038], ["S", 0.0814, 0.8997, 0.1221], ["Mo", 0.5815, 0.5664, 0.0627], ["S", 0.2488, 0.2333, 0.0037], ["S", 0.2481, 0.2325, 0.1224], ["Mo", 0.7485, 0.9, 0.0619], ["S", 0.4145, 0.5655, 0.0036], ["S", 0.4156, 0.5665, 0.1223], ["Mo", 0.5809, 0.0667, 0.0625], ["S", 0.247, 0.7322, 0.0036], ["S", 0.2481, 0.7325, 0.1225], ["Mo", 0.7483, 0.4, 0.0628], ["S", 0.413, 0.0655, 0.0039], ["S", 0.4151, 0.0663, 0.1222], ["Mo", 0.9149, 0.7329, 0.0629], ["S", 0.5812, 0.3997, 0.0038], ["S", 0.5817, 0.4, 0.1221], ["Mo", 0.9151, 0.2329, 0.0621], ["S", 0.5802, 0.8991, 0.0032], ["S", 0.5803, 0.899, 0.1204], ["Ta", 0.3934, 0.0488, 0.5017], ["O", 0.5406, 0.0735, 0.4467], ["O", 0.3706, 0.2137, 0.8338], ["O", 0.7827, 0.3683, 0.7178], ["O", 0.7723, 0.2379, 0.8295], ["Hf", 0.861, 0.0831, 0.6773], ["O", 0.9667, 0.9856, 0.2319], ["O", 0.8193, 0.5677, 0.4223], ["Ta", 0.9866, 0.7189, 0.4419], ["Ta", 0.1696, 0.3638, 0.5121], ["O", 0.5233, 0.0307, 0.5654], ["O", 0.45, 0.4609, 0.3816], ["Ta", 0.7236, 0.9042, 0.3568], ["Ta", 0.8327, 0.8874, 0.5205], ["O", 0.7443, 0.0412, 0.4102], ["O", 0.2343, 0.2822, 0.6547], ["O", 0.4477, 0.4797, 0.27], ["O", 0.2083, 0.1956, 0.3604], ["O", 0.246, 0.7989, 0.5929], ["Ta", 0.1818, 0.1584, 0.8081], ["O", 0.7867, 0.034, 0.5102], ["O", 0.9895, 0.7327, 0.7421], ["Ta", 0.6535, 0.3089, 0.6646], ["Ta", 0.5225, 0.6593, 0.5555], ["O", 0.5195, 0.7944, 0.7734], ["O", 0.7203, 0.6778, 0.775], ["O", 0.7205, 0.9421, 0.2264], ["O", 0.3327, 0.6262, 0.4222], ["O", 0.4625, 0.7505, 0.5976], ["O", 0.3136, 0.3023, 0.5515], ["Hf", 0.1912, 0.6734, 0.5277], ["O", 0.5515, 0.5082, 0.5084], ["O", 0.2821, 0.0433, 0.5597], ["O", 0.0464, 0.2196, 0.8127], ["Hf", 0.7094, 0.6231, 0.6382], ["O", 0.1223, 0.6354, 0.6821], ["O", 0.6603, 0.227, 0.3443], ["O", 0.3983, 0.6395, 0.3235], ["O", 0.3224, 0.5602, 0.6839], ["O", 0.0909, 0.4738, 0.4977], ["O", 0.7577, 0.2427, 0.6241], ["O", 0.8906, 0.8272, 0.4646], ["Ta", 0.0292, 0.9049, 0.6982], ["O", 0.1419, 0.4885, 0.7648], ["O", 0.0017, 0.9821, 0.5522], ["O", 0.0043, 0.2706, 0.7009], ["O", 0.3947, 0.8649, 0.6729], ["O", 0.2791, 0.3211, 0.7603], ["Ta", 0.8481, 0.2015, 0.4554], ["O", 0.6097, 0.7647, 0.4935], ["Hf", 0.4829, 0.9421, 0.7418], ["O", 0.2519, 0.5655, 0.2206], ["O", 0.9501, 0.5307, 0.7965], ["O", 0.1334, 0.0228, 0.759], ["Hf", 0.1637, 0.1378, 0.5955], ["O", 0.6913, 0.7688, 0.3004], ["Ta", 0.5488, 0.2313, 0.8364], ["O", 0.1515, 0.2829, 0.2615], ["O", 0.0672, 0.2439, 0.5649], ["O", 0.9085, 0.0195, 0.3358], ["O", 0.5372, 0.2458, 0.518], ["Ta", 0.7142, 0.3956, 0.3818], ["Ta", 0.3468, 0.2588, 0.4088], ["O", 0.6494, 0.4801, 0.6953], ["O", 0.6263, 0.7242, 0.3923], ["O", 0.0787, 0.873, 0.391], ["O", 0.4633, 0.2319, 0.6202], ["O", 0.1381, 0.4782, 0.329], ["O", 0.6879, 0.9998, 0.7213], ["Ta", 0.5593, 0.5854, 0.3238], ["O", 0.5149, 0.0803, 0.7963], ["O", 0.6956, 0.4477, 0.6021], ["O", 0.2991, 0.3577, 0.4563], ["Hf", 0.9871, 0.3649, 0.8184], ["O", 0.1757, 0.9922, 0.2881], ["O", 0.3632, 0.8654, 0.3734], ["O", 0.3505, 0.5671, 0.5158], ["O", 0.5072, 0.5233, 0.6044], ["O", 0.2981, 0.1052, 0.4559], ["O", 0.6004, 0.954, 0.3296], ["O", 0.2775, 0.8102, 0.7692], ["O", 0.6291, 0.724, 0.6795], ["O", 0.7986, 0.2605, 0.5163], ["O", 0.0286, 0.6965, 0.5083], ["O", 0.1842, 0.543, 0.5883], ["Ta", 0.5366, 0.0511, 0.3768], ["O", 0.9061, 0.754, 0.6555], ["Ta", 0.2648, 0.4804, 0.2741], ["Ta", 0.7198, 0.1207, 0.5679], ["O", 0.1045, 0.0502, 0.8684], ["O", 0.8753, 0.9379, 0.728], ["Ta", 0.2397, 0.6466, 0.3653], ["O", 0.0286, 0.2325, 0.4609], ["O", 0.1709, 0.7395, 0.3143], ["O", 0.8441, 0.3382, 0.4149], ["O", 0.7728, 0.0148, 0.6088], ["O", 0.0089, 0.0391, 0.6526], ["O", 0.3219, 0.855, 0.4927], ["O", 0.6808, 0.5033, 0.3321], ["O", 0.5229, 0.1233, 0.6895], ["Ta", 0.1158, 0.6506, 0.7519], ["Hf", 0.4785, 0.5886, 0.446], ["Hf", 0.0863, 0.1087, 0.2978], ["O", 0.5519, 0.3227, 0.4175], ["O", 0.7336, 0.7469, 0.5722], ["Ta", 0.5129, 0.3663, 0.5603], ["Ta", 0.6756, 0.7999, 0.7426], ["O", 0.388, 0.0956, 0.3616], ["O", 0.1994, 0.9816, 0.6599], ["Hf", 0.785, 0.5356, 0.7592], ["Ta", 0.2824, 0.6735, 0.6387], ["Ta", 0.2047, 0.3737, 0.7073], ["O", 0.0547, 0.44, 0.8836], ["O", 0.1024, 0.6526, 0.412], ["O", 0.5685, 0.2125, 0.9061], ["O", 0.6553, 0.4106, 0.8115], ["Hf", 0.3733, 0.0058, 0.6264], ["Ta", 0.2162, 0.9109, 0.3427], ["H", 0.9777, 0.9086, 0.2202], ["H", 0.6641, 0.917, 0.196], ["H", 0.8664, 0.9658, 0.2248], ["H", 0.6769, 0.8608, 0.2491], ["H", 0.0836, 0.4365, 0.9176], ["H", 0.7346, 0.1472, 0.8139], ["H", 0.64, 0.2109, 0.9269], ["H", 0.0332, 0.0403, 0.8917]]}, "definitions": "The barrier for holes is the channel's valence edge less the insulator's, and that for electrons is the insulator's conduction edge less the channel's. By our own rule, the glass's valence edge passes over one filled level for every 20 anions, which in oxides usually puts it 0.2 to 0.7 eV under the highest, and with nitrogen can put it further. Its conduction edge passes over up to as many empty levels that are spread over fewer than ten atoms.", "run_times": ["r²SCAN and HSE06 on the channel in our DFT code, 2 runs (3 to 12 atoms): 8 to 30 s each on 16 vCPUs (AMD EPYC, Intel Xeon).", "melt, quench and vibrations of the glass with PET-MAD, 6 runs (97 atoms): 1,628 to 2,008 s each on 4 vCPUs (AMD EPYC).", "r²SCAN relaxation of the glass in our DFT code, 6 runs (97 atoms): 129 to 604 s each on 16 vCPUs (AMD EPYC, Intel Xeon).", "levels of the glass in our DFT code, once with HSE06 and twice with dielectric-dependent PBE0, 6 runs (97 atoms): 219 to 440 s each on 16 vCPUs (AMD EPYC, Intel Xeon).", "melt and quench of the film with PET-MAD, 16 runs (126 atoms): 765 to 1,824 s each on 4 vCPUs (AMD EPYC, Intel Xeon).", "relaxation of the sheet on the film with PET-MAD and D3, 16 runs (162 atoms): 427 to 564 s each on 4 vCPUs (AMD EPYC).", "r²SCAN+rVV10 relaxation of the stack in our DFT code, 16 runs (162 atoms): 81 to 314 s each on 16 vCPUs (AMD EPYC, Intel Xeon)."]}